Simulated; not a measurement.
{"formula": "La3CO2", "space_group": "P-3m1", "property": "plasma frequency and Fermi velocity", "method": {"name": "r²SCAN", "program": "The DFT code and BoltzTraP2 26.3.1", "known_error": "In our tests on 28 metals, its plasma frequencies missed the measured ones by 13% in the median and were mostly too high, most of all in the magnets Fe and FeSn, at 1.7 and 2.6 times the measured."}, "notes": ["BoltzTraP2 interpolated the bands from 202 irreducible k-points. The sums over the Fermi surface are at 300 K, without spin–orbit coupling. The plasma frequency is Drude's, unscreened. All electrons are taken to have one mean free path λ, which isn't calculated. Correlations that make electrons heavier are left out."], "structure": {"cell": {"a": 3.767, "c": 9.116}, "sites": [["La", "1a", 0, 0, 0], ["La", "2d", "1/3", "2/3", 0.3389], ["C", "1b", 0, 0, 0.5], ["O", "2d", "1/3", "2/3", 0.8631]], "relaxed_in": "r²SCAN", "starting_structure": "a calculated one from the Open Quantum Materials Database"}, "values": {"plasma_frequency_eV": 3.66, "rms_fermi_velocity_1e5_m_per_s": 6.42, "resistivity_times_mean_free_path_1e-16_ohm_m2": 23.8, "lowest_plasma_frequency_eV": 3.0, "highest_plasma_frequency_eV": 3.94, "resistivity_times_mean_free_path_along_best_axis_1e-16_ohm_m2": 20.4, "resistivity_times_mean_free_path_along_worst_axis_1e-16_ohm_m2": 35.8}, "ground_state": {"method": "r²SCAN", "program": "dft", "energy_above_hull_meV_per_atom": 37, "magnetic_order": "none"}, "notes_on_the_results": {"notes": ["The plasma frequency is 3.94 eV in the ab plane and 3.00 along c, with a root mean square of 3.66. On their own k-mesh, these sums have 0.23 states per eV and atom at the Fermi level.", "The resistivity times λ is 20.4 × 10⁻¹⁶ Ω m² in the ab plane and 35.8 along c, with a harmonic mean of 23.8.", "The remaining notes are on the crystal's structure and ground state.", "The crystal lies 37 meV per atom above another structure of this formula, one built by analogy with a form of Pr₃CO₂, in space group Fddd."]}, "run_times": {"this_property": ["r²SCAN single point with band energies, 2 runs (6 atoms, 540 k-points): 21 s (bands at 78 k-points) and 22 s (bands at 202 k-points) on 4 vCPUs.", "r²SCAN single point with band energies (6 atoms, 540 k-points, bands at 320 k-points): 11 s on 16 vCPUs (Intel Xeon).", "BoltzTraP2, band interpolation and Boltzmann transport, 2 runs (6 atoms, 2 bands): 3 s (202 irreducible k-points) and 4 s (78 irreducible k-points) on 4 vCPUs (Intel Xeon).", "Together these used 6.3 vCPU-minutes."]}}